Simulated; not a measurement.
{"formula": "KNa2BO3", "space_group": "Pmmn", "property": "point defect", "of": {"defect": "Be on B's site"}, "method": {"name": "r²SCAN supercell at one k-point, searched from several starting structures in PBEsol, corrected for its size, and set against HSE06's band edges", "program": "VASP 6.6.1, with our DFT code for the band edges and the permittivity, and pydefect 0.10.1 for the correction", "known_error": "Twenty-four acceptors' levels were 0.26 eV from measured ones on average, and mostly too deep, and localised holes were up to 0.8 eV too deep; formation energies were 0.5 eV off for Schottky and Frenkel pairs, nearly all in halides, and a like calculation of neutral oxygen vacancies was 0.8 eV off."}, "notes": ["Charges from +1 to −1 were calculated, in a supercell of 56 atoms whose images lie 9.9 Å apart. There, at one mean-value k-point, away from Γ, VASP relaxed eight defect structures with PBEsol, and then, with r²SCAN, the best at each charge that the defect held. A relaxation stops, often at its first step in the second functional, once it is predicted to gain under 4 meV more in the first or 8 meV in the second, and that gain is counted. One that runs out of steps may have up to 50 meV left. The size correction (after Kumagai and Oba) uses a static permittivity of 6.1 to 6.6 by axis.", "The remaining notes are on the crystal's structure and ground state.", "The gap in r²SCAN is typically 20 to 30% too narrow, by our tests."], "caution": "Some of these results are doubtful; see the notes after them.", "structure": {"origin_choice": 2, "cell": {"a": 5.581, "b": 5.983, "c": 5.55}, "sites": [["K", "2a", 0.25, 0.25, 0.0779], ["Na", "4e", 0.25, 0.5208, 0.6255], ["B", "2b", 0.25, 0.75, 0.2041], ["O", "2b", 0.25, 0.75, 0.9558], ["O", "4f", 0.5371, 0.25, 0.6648]], "relaxed_in": "r²SCAN", "starting_structure": "a measured one from the Crystallography Open Database"}, "values": {"host_band_gap_eV": 4.68, "stable_charges": [0, -1], "further_charges_may_be_stable": true, "transition_levels": [{"charges": "0/-1", "above_valence_band_eV": 2.38, "below_conduction_band_eV": 2.3, "kind": "hole localised at the defect"}], "formation_energy_with_fermi_level_at_valence_band_top_eV": {"0": 0.04, "-1": 2.41}, "formation_energy_with_fermi_level_in_mid_gap_eV": 0.04, "growth_for_these_energies": {"favours_the_defect": "most", "chemical_potentials_from_elements_at_0_K_eV": {"Be": -4.87, "B": -6.82}, "in_equilibrium_with": ["O₂ gas at 1000 K and 1 bar", "solid K₂Na₄Be₂O₅ from the Materials Project"]}, "unpaired_electrons": {"0": 1, "-1": 0}, "capture_of_a_carrier": {"charge_before": 0, "captures": "electron", "zero_phonon_line_eV": 2.3, "relaxation_energy_eV": 1.29, "mean_phonon_energy_meV": 71, "huang_rhys_factor": 18.1, "classical_barrier_to_nonradiative_capture_eV": 0.2, "emission_peak_if_radiative_eV": 1.01, "emission_width_at_300_K_eV": 0.76}}, "ground_state": {"method": "r²SCAN", "program": "our DFT code", "energy_above_hull_meV_per_atom": 0, "magnetic_order": "none"}, "notes_on_the_results": {"notes": ["Aligned by the mean electrostatic potential, HSE06's valence-band top lies 0.83 eV below r²SCAN's, and its conduction-band bottom 0.20 eV above r²SCAN's, whose gap is 3.65 eV with the supercell's settings. Unless it is said below, a deep level stays put while those edges move, so its depth changes by that edge's shift.", "At the level (0/−1) the hole is localised on a pair of O that were 2.60 Å apart. Its energy is taken from the orbital that it empties, in the distorted cell with that orbital filled, since r²SCAN would spread it out, and moves with the valence-band top from r²SCAN to HSE06. It isn't known whether the defect can turn positive, since no starting structure put a second hole into the first one's distortion.", "At a charge of −1, it has 3 O at 1.55 Å, where B had 3 O at 1.39 Å. At a charge of 0 the defect has the localised hole. It is shared by two O, which close from 2.60 to 2.35 Å and hold 45% of its orbital each.", "At a charge of 0 the defect can capture an electron from the conduction-band bottom, which frees 2.30 eV. The atoms then move, by 2.2 amu^½ Å in mass-weighted distance, and give 1.29 eV to phonons, so the emission peaks at 1.01 eV. Of that relaxation, 0.56 eV is the correction for the cell's size, mostly for the ions' polarisation beyond it. The motion and its forces are only those within the cell. By the forces that set off that motion, the phonons' mean energy is 71 meV, and so the Huang–Rhys factor is 18. That makes the band 0.71 eV wide at half its height in the cold, and 0.76 eV at 300 K. The two states' parabolas cross 0.20 eV up, which is the classical barrier to capture without light. Any error in HSE06's gap passes into these energies. Stiff modes rule the phonons' mean energy, so the Huang–Rhys factor is a lower bound. In our tests in GaN, this method's emission peaks were 0.15 to 0.9 eV too low.", "By this method a hole also traps itself in the perfect crystal, by 0.76 eV, so no more than the rest of its depth binds it to the defect.", "With the Fermi level at the valence-band top, the formation energy is 1.17 eV at a charge of +1. By these runs that charge is never stable, and in a larger cell the defect may not keep it.", "O₂ is taken as no richer than at 1000 K and 1 bar, and all else is at 0 K. With the Fermi level less than 2.26 eV below the conduction-band bottom its energy is below zero, so it would form until it had pushed the Fermi level back.", "Only the nearest neighbours are listed, so longer bonds may be left out. HSE06 often makes so wide a gap too narrow, by a few tenths of an eV or, in the widest, by over 2 eV, so levels may lie further from one edge or both than is given, and one just inside the true gap may be missed. The edges' error also passes into the formation energies of charged states, and of those with a shallow or localised carrier."]}, "run_times": {"this_property": ["Our DFT code, r²SCAN single point (14 atoms, 54 k-points): 7 s on 4 vCPUs (AMD EPYC).", "Our DFT code, HSE06 single point (14 atoms, 36 k-points): 19 s on 16 vCPUs (AMD EPYC).", "Our DFT code, r²SCAN single point with band energies (14 atoms, 108 k-points, bands at 4 k-points): 9 s on 4 vCPUs (AMD EPYC).", "Our DFT code, r²SCAN DFPT Γ-point phonons, permittivity and Born charges with their ground state (14 atoms, 54 k-points, further k-points of its own for the field's response): 24 s on 16 vCPUs (AMD EPYC).", "pydefect, finite-size charge corrections, 13 runs: 2 s each on 4 vCPUs (AMD EPYC), summing to 26 s.", "Its runs, timed or not, include those on the perfect crystal, and any on an element, but not those behind its hull of competing phases."]}}